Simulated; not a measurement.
{"series": "Capture at the levels of Ga_As–H_i in zinc-blende GaAs", "what_changes": "the charge", "about": "These values are gathered from the members' own records, and the series may have further members that aren't given here. A pair of members is compared in the methods that have both. The methods disagree on it if two put it in opposite orders, each by more than any stated margin, and it's otherwise too close to tell if one is within that margin. Signs are counted likewise. A percentage is null where the mean size is within the margin. Agreement between methods doesn't show that they're right.", "quantities": [{"quantity": "the level above the valence band, in eV", "methods_and_checks": ["DFT, in supercells of 120 to 224 sites, with the screened hybrid HSE06, r²SCAN with 1/ε∞ of exact exchange (DD-r²SCAN), the middle-range hybrid HISS and plain r²SCAN. Each has its own band edges and its own curves, along the line between the two charges' minima. A small v is a vacancy. HSE06's levels passed their lab check, missing 55 measured ones, mostly in Si, Ge and GaN, by 0.13 eV on average (10% of the gap), while HISS's and r²SCAN's failed it. HSE06's differences within a host missed by 0.14 eV, nearly their own mean size, its only three in oxides were about 0.4 eV too shallow, and no gate oxide or silicon nitride was checked."], "members": [{"member": "(+1/0)", "note": "Its own record has further notes.", "DD-r²SCAN": 0.13, "HISS": 0.34, "r²SCAN": 0.01}, {"member": "(0/-1)", "HSE06": 0.46, "DD-r²SCAN": 0.46, "HISS": 0.58, "r²SCAN": 0.3}]}, {"quantity": "the mean of the two charges' relaxation energies, in eV", "methods_and_checks": ["DFT, in supercells of 120 to 224 sites, with the screened hybrid HSE06, r²SCAN with 1/ε∞ of exact exchange (DD-r²SCAN), the middle-range hybrid HISS and plain r²SCAN. Each has its own band edges and its own curves, along the line between the two charges' minima. A small v is a vacancy. These missed their lab check: 20 in HSE06, mostly in GaN, were too large by 0.17 eV on average (53% of their mean), as an offset and not a factor, though changes within a host were good to 28%."], "members": [{"member": "(+1/0)", "note": "Its own record has further notes. DD-r²SCAN's rests on an extended curve."}, {"member": "(0/-1)", "note": "r²SCAN's rests on an extended curve."}]}, {"quantity": "the classical barrier to capturing an electron, in eV, where the level is in the gap and the curves give one under 2.5", "methods_and_checks": ["DFT, in supercells of 120 to 224 sites, with the screened hybrid HSE06, r²SCAN with 1/ε∞ of exact exchange (DD-r²SCAN), the middle-range hybrid HISS and plain r²SCAN. Each has its own band edges and its own curves, along the line between the two charges' minima. A small v is a vacancy. These missed their lab check: half of 16 in HSE06 were 0.12 to 2.3 eV where the measured activation energy is under 0.09, so a high one doesn't show that the real capture is slow."], "members": [{"member": "(+1/0)", "note": "Its own record has further notes. HSE06's and DD-r²SCAN's rest on an extended curve."}, {"member": "(0/-1)"}]}, {"quantity": "the classical barrier to capturing a hole, in eV, where the level is in the gap and the curves give one under 2.5", "methods_and_checks": ["DFT, in supercells of 120 to 224 sites, with the screened hybrid HSE06, r²SCAN with 1/ε∞ of exact exchange (DD-r²SCAN), the middle-range hybrid HISS and plain r²SCAN. Each has its own band edges and its own curves, along the line between the two charges' minima. A small v is a vacancy. These missed their lab check: half of 16 in HSE06 were 0.12 to 2.3 eV where the measured activation energy is under 0.09, so a high one doesn't show that the real capture is slow."], "members": [{"member": "(+1/0)", "note": "Its own record has further notes. DD-r²SCAN's rests on an extended curve.", "HSE06": 0.0, "DD-r²SCAN": 0.0, "HISS": 0.0, "r²SCAN": 0.01}, {"member": "(0/-1)", "note": "HSE06's, DD-r²SCAN's, HISS's and r²SCAN's rest on an extended curve.", "r²SCAN": 0.07}]}]}